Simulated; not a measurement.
{"title": "HBr splitting its H–Br bond, from starts over ZnBr and S, on bare zinc-blende ZnS(110) (after 1 HBr)", "sort": "a cation's further halogenation", "process": "chemical etching, by neutral molecules or atoms in a vacuum, with no ions, light or solvent", "equation": "*ZnBr + HBr(g) → *ZnBr–Br + H (on 1 S), where Br63 is shared with Zn50", "notation": "A star marks an atom that is bound to the rest of the solid, a dot a dangling bond, and (g) one molecule or atom in the gas. A cation is written with every halogen that touches it, shared ones included, and without its other anions, so that isn't its valence.", "surface": "bare zinc-blende ZnS(110). The surface had already been through *Zn + *S + HBr(g) → *Zn–Br + *S–H. Each earlier step gave the lowest such product that a search found, whatever its barrier.", "molecules": ["HBr, hydrogen bromide"], "series": [{"series": "A molecule parts over two of the surface's atoms (the etchant: HBr; the proton's relay: none; the surface: bare zinc-blende ZnS(110); the atoms to which its halves are drawn: Zn and S; the earlier steps' gas: HBr)", "what_changes": "the number of earlier steps on that atom", "here": "1"}, {"series": "A molecule parts over two of the surface's atoms (the etchant: HX; the proton's relay: none; the surface: bare zinc-blende ZnS(110); the earlier steps: 1 × HX on one Zn; the atoms to which its halves are drawn: Zn and S)", "what_changes": "the halogen X", "here": "Br"}], "method": {"slab": "The slab was cut from the bulk crystal, with 5 atomic layers and a bare, relaxed back. The lowest 2 are held. For this record DFT relaxed all but the 24 held atoms of the slab's 62 (Zn₃₀HS₃₀Br), in a periodic cell of 11.39 by 10.74 Å at 90° (1.22 nm²) that is 25 Å high.", "dft": "Plane-wave PAW DFT, with a cutoff of 510 eV (around which the plane waves fade out), a 2×2 mesh of k-points shifted from Γ by 0.5 and 0.5 of a step, Gaussian smearing of 0.01 eV and a dipole correction. Each gas is one molecule in a box, at the same cutoff. Structures were converged on r²SCAN+rVV10's own forces, to 0.03 eV/Å unless a doubt says otherwise, by our optimiser, in which a learned potential only chooses the next point. Each energy is then a single point with a search for lower electronic states, magnetic ones included. The values in HSE06-D3(BJ), rev-vdW-DF2, RPBE and ωB97M-V are such single points on r²SCAN+rVV10's structures, and not those methods' own minima or saddles. RPBE has no dispersion term, so can put a state that dispersion binds, as it does a large adsorbed molecule, far too high.", "search": "Paths were searched with the potential PET-MAD (PET-MAD-S 1.6, learned from r²SCAN without spin), with D3(BJ) added. From 4 choices of reacting atoms it relaxed 101 poses with the bonds half made, tried to climb from 10 of them to saddles, and drove the bonds from 10 other starts, and found 8 paths, repeats included. The choices were of these sorts: over two bonded atoms; over two atoms that aren't bonded. 3 of the lowest paths were then tried in DFT. The record gives one that runs downhill from the gas if there is one, and otherwise the lowest, preferring those without side reactions. Each saddle has a negative curvature in DFT, and was followed down on both sides. A lower path, or another reaction altogether, may exist. Any barrier between the gas and the path's start wasn't searched for in DFT. Beside those counts, a second search from 29 new starts, with another learned potential, offered DFT one further path. DFT also relaxed an adsorbed form that was built from a like step's. That gave the adsorbed complex.", "zero_point_terms": "They are harmonic, from the vibrations of 10 atoms at and around the reacting bonds, with all the others held.", "warnings": "The optimiser's points go through the program's interface for dynamics, which can warn of a trajectory's energy whenever the search jumps to an unrelated structure. A real change of electronic state at a given structure shows against its single point, and is then listed as a doubt."}, "known_errors": ["This sort of step hasn't been checked against measurements. Where 17 saddles from the same search were set against experiments, mostly for small molecules on silicon and metals, r²SCAN+rVV10's energy from the gas was off by 0.38 eV on average (70% of their mean size), and too low in 16.", "In a random 44 steps with a whole barrier, a harder search from another seed moved that by a mean 0.04 eV (3%), and lowered no highest saddle by over 0.05 eV, but in two it found only a barrier 0.3 or 0.5 eV (5 or 48%) higher. Of eight with a partial or stray path, it lowered one by 1.05 eV (75% of those barriers' mean). Of 11 with no barrier, it gave a saddle in one. ", "Energies are electronic ones, extrapolated to no smearing, with no zero-point, thermal or entropy terms and no spin–orbit coupling. They hold for this slab and coverage, and the slab's size wasn't varied for this case.", "A surface that earlier steps prepared may not be in its lowest form. "], "doubts": ["Some of these results are doubtful; see the notes after them."], "reacting_bonds": {"mechanism_searched": "The molecule's Br goes to Zn. Its H is drawn towards S, but may end elsewhere.", "site_and_mechanism": "over two bonded atoms", "bonds_to_form": ["Zn49–Br63"], "bonds_to_break": ["Br63–H64"], "pairs_that_the_search_drew_together": ["S56–H64"], "bonds_free_to_break_or_stay": ["Zn49–S56"]}, "outcome": "One saddle was found on the path. In the adsorbed complex H64 is shared between the acid's own Br63 and the surface's Br61, at 1.71 and 1.71 Å, and Br63 is also bonded to Zn53. That counts as adsorption, by a strong hydrogen bond. On its path the gas has already split at other atoms by the path's start, at -0.95 eV in r²SCAN+rVV10, and the way on to the named cation is uphill.", "values": [{"quantity": "barrier, for a later part of the step", "definition": "The energy of the saddle less that of the adsorbed complex. The path itself starts 0.16 eV above the latter, and no barrier between those two was calculated.", "eV": {"r²SCAN+rVV10": 0.63, "HSE06-D3(BJ)": 0.61, "rev-vdW-DF2": 0.57, "RPBE": 0.44, "ωB97M-V": 0.39}, "agreement": "The slab's 4 methods with dispersion span 0.24 eV, or 38% of r²SCAN+rVV10's value.", "zero_point_term_to_add_eV": {"r²SCAN+rVV10": 0.08}}, {"quantity": "saddle's energy from the gas, for a later part of the step", "definition": "The energy of the saddle less that of the reactants apart. It's negative where the saddle lies below the gas's level.", "eV": {"r²SCAN+rVV10": -0.48, "HSE06-D3(BJ)": -0.51, "rev-vdW-DF2": -0.41, "RPBE": -0.02, "ωB97M-V": -0.49}, "agreement": "The slab's 4 methods with dispersion agree on the sign, and span 0.10 eV, or 21% of r²SCAN+rVV10's value.", "zero_point_term_to_add_eV": {"r²SCAN+rVV10": 0.09}}, {"quantity": "reverse barrier, for a part of the step", "definition": "The energy of the saddle less that of the path's end.", "eV": {"r²SCAN+rVV10": 0.2, "HSE06-D3(BJ)": 0.14, "rev-vdW-DF2": 0.19, "RPBE": 0.32, "ωB97M-V": 0.18}, "agreement": "The slab's 4 methods with dispersion span 0.06 eV, or 30% of r²SCAN+rVV10's value.", "zero_point_term_to_add_eV": {"r²SCAN+rVV10": -0.01}}, {"quantity": "adsorption energy", "definition": "The energy of the adsorbed complex less that of the reactants apart. It's negative where the gas binds, before it reacts. Only places near the reacting sites were searched.", "eV": {"r²SCAN+rVV10": -1.11, "HSE06-D3(BJ)": -1.12, "rev-vdW-DF2": -0.98, "RPBE": -0.45, "ωB97M-V": -0.87}, "agreement": "The slab's 4 methods with dispersion agree on the sign, and span 0.25 eV, or 23% of r²SCAN+rVV10's value. RPBE, without dispersion, has the same sign as r²SCAN+rVV10.", "zero_point_term_to_add_eV": {"r²SCAN+rVV10": 0.01}}, {"quantity": "reaction energy", "definition": "The energy of the path's end less that of the reactants apart. It's negative where the step releases energy. The product is the minimum in which this path ends, and may not be the lowest.", "eV": {"r²SCAN+rVV10": -0.68, "HSE06-D3(BJ)": -0.65, "rev-vdW-DF2": -0.6, "RPBE": -0.34, "ωB97M-V": -0.66}, "agreement": "The slab's 4 methods with dispersion agree on the sign, and span 0.08 eV, or 12% of r²SCAN+rVV10's value. RPBE, without dispersion, has the same sign as r²SCAN+rVV10.", "zero_point_term_to_add_eV": {"r²SCAN+rVV10": 0.09}}], "notes": ["A separate search over sites and conformers found no product of this equation alone that lies more than 0.05 eV below this path's.", "No rate is given, since the barrier or the vibrations that were calculated don't support one."], "states": {"about": "All of these are r²SCAN+rVV10's, unless a key names another method. An atom's number is its place in the cell, and a bonded neighbour is any atom within about 1.3 times the sum of the covalent radii, which at a saddle can be a mere contact. Energies count from the surface before the step, with any arriving gas far away. An imaginary wavenumber is from DFT's curvature along a direction that the optimiser's model gave, so its size is a lower limit. Stiff vibrations are the harmonic ones above 1300 cm⁻¹, of the atoms around the reacting bonds alone. A slab's gap and edges are those of the whole thin slab at its k-points, surface states and underside included, so they aren't the material's own. Those points omit Γ, so they can overstate even the slab's gap, and serve only to compare states. Where a molecule has no bound empty level, its LUMO is a state of its box. The dipole is the whole cell's, and is positive where its positive end is on top.", "in_order": [{"state": "the surface before the step", "is": "a minimum", "lengths_Å": {"Zn49–S56": 2.28}, "stiff_vibrations_per_cm": [2667], "bonded_neighbours_Å": {"Zn49": "S56 2.28, S43 2.36, S60 2.57, Br61 2.29", "S56": "Zn51 2.23, Zn39 2.28, Zn49 2.28"}, "bader_charges_e": {"Zn49": 0.97, "S56": -0.91}, "gap_eV": {"r²SCAN+rVV10": 3.24, "HSE06-D3(BJ)": 3.96}, "band_edges_from_the_vacuum_eV": {"r²SCAN+rVV10": {"highest_filled": -6.57, "lowest_empty": -3.33}, "HSE06-D3(BJ)": {"highest_filled": -7.05, "lowest_empty": -3.09}}, "dipole_e_Å": -0.31}, {"state": "the arriving gas", "is": "a molecule of HBr", "lengths_Å": {"Br63–H64": 1.42}, "stiff_vibrations_per_cm": [2637], "bonded_neighbours_Å": {"Br63": "H64 1.42", "H64": "Br63 1.42"}, "bader_charges_e": {"Br63": -0.13, "H64": 0.13}, "homo_lumo_gap_eV": {"r²SCAN+rVV10": 6.8, "HSE06-D3(BJ)": 7.31}}, {"state": "the adsorbed complex", "is": "a minimum off the path, the lowest that was found with the gas whole or only sharing its H, which may lie at another site", "energy_eV": -1.11, "lengths_Å": {"Br63–H64": 1.71, "Br63–Zn53": 2.44, "H64–Br61": 1.71}, "stiff_vibrations_per_cm": [2670], "bonded_neighbours_Å": {"Zn53": "S58 2.26, S47 2.31, S60 2.42, Br63 2.44", "Br61": "H64 1.71, Zn49 2.44", "Br63": "H64 1.71, Zn53 2.44", "H64": "Br61 1.71, Br63 1.71"}, "bader_charges_e": {"Zn53": 0.97, "Br61": -0.42, "Br63": -0.42, "H64": 0.29, "sum over the atoms from the gas": -0.13}, "gap_eV": {"r²SCAN+rVV10": 3.63, "HSE06-D3(BJ)": 4.33}, "dipole_e_Å": -0.03, "other_bonds_since_the_reactants": "Zn53–Br63 and Br61–H64 formed"}, {"state": "the path's start", "is": "a minimum", "energy_eV": -0.95, "lengths_Å": {"Zn49–Br63": 4.33, "Br63–H64": 2.6, "S56–H64": 1.36, "Zn49–S56": 2.43}, "other_bonds_since_the_reactants": "Zn50–Br63 formed"}, {"state": "the saddle", "is": "a saddle", "energy_eV": -0.48, "lengths_Å": {"Zn49–Br63": 3.03, "Br63–H64": 2.84, "S56–H64": 1.35, "Zn49–S56": 2.34}, "angles_deg": {"H64–Br63–Zn49": 58, "S56–Zn49–Br63": 81}, "imaginary_wavenumber_per_cm": 76, "stiff_vibrations_per_cm": [2633, 2635], "bonded_neighbours_Å": {"Zn49": "Br61 2.25, S56 2.34, S60 2.34", "S56": "H64 1.35, Zn51 2.32, Zn49 2.34, Zn39 2.42", "Br63": "Zn50 2.45", "H64": "S56 1.35"}, "bader_charges_e": {"Zn49": 1.01, "S56": -0.48, "Br63": -0.62, "H64": 0.06, "sum over the atoms from the gas": -0.56}, "gap_eV": {"r²SCAN+rVV10": 3.45, "HSE06-D3(BJ)": 4.16}, "dipole_e_Å": -0.37, "other_bonds_since_the_reactants": "Zn50–Br63 formed, and S43–Zn49 parted"}, {"state": "the path's end", "is": "a minimum", "energy_eV": -0.68, "lengths_Å": {"Zn49–Br63": 2.42, "Br63–H64": 3.19, "S56–H64": 1.35, "Zn49–S56": 2.45}, "stiff_vibrations_per_cm": [2648, 2649], "bonded_neighbours_Å": {"Zn49": "Br61 2.26, Br63 2.42, S56 2.45, S60 2.45", "S56": "H64 1.35, Zn51 2.33, Zn39 2.41, Zn49 2.45", "Br63": "Zn49 2.42, Zn50 2.55", "H64": "S56 1.35"}, "bader_charges_e": {"Zn49": 1.0, "S56": -0.46, "Br63": -0.56, "H64": 0.02, "sum over the atoms from the gas": -0.54}, "gap_eV": {"r²SCAN+rVV10": 3.5, "HSE06-D3(BJ)": 4.21}, "dipole_e_Å": -0.33, "other_bonds_since_the_reactants": "Zn50–Br63 formed, and S43–Zn49 parted"}]}, "structures": {"about": "Positions in Å of the reacting groups and the atoms that hold them, with the vacuum along +z. The minima and saddles are r²SCAN+rVV10's. The slab is periodic in its plane, so two bonded atoms may be printed a cell apart.", "the path's start": "Zn39 5.63 7.97 11.73; S43 3.80 12.10 11.85; Zn49 3.80 11.01 13.88; Zn50 3.80 5.30 13.86; Zn51 7.74 10.46 13.32; S56 5.66 9.49 13.57; S60 1.93 9.49 13.57; Br61 3.80 11.83 15.99; Br63 3.80 7.00 15.53; H64 5.60 8.64 14.63", "the saddle": "Zn39 5.66 7.96 11.65; S43 3.80 11.92 12.04; Zn49 3.80 10.07 14.58; Zn50 3.80 5.37 13.82; Zn51 7.78 10.52 13.25; S56 5.80 9.37 13.60; S60 1.79 9.37 13.60; Br61 3.79 11.51 16.31; Br63 3.80 7.17 15.47; H64 6.15 8.45 14.51", "the path's end": "Zn39 5.66 8.00 11.70; S43 3.80 11.92 12.02; Zn49 3.80 9.28 15.16; Zn50 3.80 5.26 13.69; Zn51 7.74 10.50 13.27; S56 5.78 9.31 13.72; S60 1.82 9.31 13.72; Br61 3.80 10.93 16.70; Br63 3.80 6.90 15.64; H64 6.38 8.34 14.43"}, "notes_on_the_results": {"doubts": ["At the path's start Br63–H64 parted already. No saddle was located for that, and one may lie higher."]}, "run_times": ["search for the lowest product with the learned potential PET-MAD and D3(BJ), 2 runs (62 to 64 atoms): 120 to 165 s each on 16 vCPUs (AMD EPYC).", "r²SCAN+rVV10 relaxation, with the learned potential PET-MAD choosing the steps, 12 runs (60 to 64 atoms): 34 to 212 s each on 16 vCPUs (AMD EPYC, AMD EPYC 9755, Intel Xeon, Intel Xeon 6975P-C).", "r²SCAN+rVV10 single point, with a search for lower electronic states, 15 runs (60 to 64 atoms): 69 to 201 s each on 16 vCPUs (AMD EPYC, AMD EPYC 9755, Intel Xeon, Intel Xeon 6975P-C).", "r²SCAN+rVV10 relaxation of a molecule in the DFT code, with the learned potential PET-MAD choosing the steps (2 atoms): 11 s on 8 vCPUs (AMD EPYC).", "r²SCAN+rVV10 single point of a molecule in the DFT code, with a search for lower electronic states (2 atoms): 13 s on 8 vCPUs (AMD EPYC).", "relaxations with the learned potential PET-MAD and D3(BJ) (62 atoms): 77 s on 8 vCPUs (AMD EPYC).", "search for the step's paths with the learned potential PET-MAD and D3(BJ) (64 atoms): 1,475 s on 16 vCPUs (AMD EPYC).", "starts for a second search with the learned potential PET-MAD and D3(BJ) (64 atoms): 127 s on 8 vCPUs (AMD EPYC).", "searches for saddles and their ends with a learned potential, and not DFT (64 atoms): 43 s on one shared H100.", "single points on a second search's paths with the learned potential PET-MAD and D3(BJ) (64 atoms): 44 s on 4 vCPUs (Intel Xeon).", "r²SCAN+rVV10 search for saddles and their ends in the DFT code, with the learned potential PET-MAD choosing the steps, 3 runs (64 atoms): 369 to 702 s each on 16 vCPUs (AMD EPYC, Intel Xeon).", "rev-vdW-DF2 single point of a molecule in the DFT code, with a search for lower electronic states (2 atoms): 11 s on 8 vCPUs (AMD EPYC).", "RPBE single point of a molecule in the DFT code, with a search for lower electronic states (2 atoms): 6 s on 8 vCPUs (AMD EPYC).", "HSE06-D3(BJ) single point of a molecule in the DFT code, with a search for lower electronic states (2 atoms): 15 s on 8 vCPUs (AMD EPYC).", "ωB97M-V single point of a molecule in the DFT code, with a search for lower electronic states (2 atoms): 37 s on 8 vCPUs (AMD EPYC).", "rev-vdW-DF2 single point, with a search for lower electronic states (62 atoms): 93 s on 16 vCPUs (AMD EPYC 9755).", "RPBE single point, with a search for lower electronic states (62 atoms): 70 s on 16 vCPUs (AMD EPYC 9755).", "HSE06-D3(BJ) single point, with a search for lower electronic states (62 atoms): 333 s on 16 vCPUs (AMD EPYC).", "ωB97M-V single point, with a search for lower electronic states (62 atoms): 1,611 s on 16 vCPUs (AMD EPYC).", "rev-vdW-DF2 single points on 3 structures in the DFT code, with a search for lower electronic states (64 atoms): 368 s on 16 vCPUs (AMD EPYC 9755).", "RPBE single points on 3 structures in the DFT code, with a search for lower electronic states (64 atoms): 260 s on 16 vCPUs (AMD EPYC 9755).", "HSE06-D3(BJ) single points on 3 structures in the DFT code, with a search for lower electronic states (64 atoms): 50 s on one H100.", "ωB97M-V single points on 3 structures in the DFT code, with a search for lower electronic states (64 atoms): 122 s on one H100.", "r²SCAN+rVV10 force constants by finite differences in the DFT code, 4 runs (62 to 64 atoms): 539 to 1,213 s each on 16 vCPUs (AMD EPYC, AMD EPYC 9755, Intel Xeon 6975P-C).", "r²SCAN+rVV10 force constants by finite differences in the DFT code (2 atoms): 19 s on 8 vCPUs (AMD EPYC)."]}